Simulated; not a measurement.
{"formula": "Rb2CuCl4", "space_group": "Cmce", "property": "refractive index and optical absorption", "method": {"name": "r²SCAN+rVV10 by independent particles, moved to HSE06's gap, without excitons, local fields, phonons or spin–orbit coupling", "program": "dft", "known_error": "We have no test on magnets, and in our tests on 54 other crystals with direct gaps over 1.2 eV, it missed the refractive index measured below the gap by 3% on average."}, "notes": ["The onsets share the error of HSE06's gap. In our tests on 44 magnetic insulators of 3d metals, HSE06 missed the measured gap, mostly an edge of absorption, by 0.7 eV on average, and was usually too wide.", "Coordinates of k are in the reciprocal axes of the conventional cell.", "The remaining notes are on the crystal's structure and ground state.", "Without a U, the gap in r²SCAN+rVV10 of a compound with moments on an open d shell can be several times too narrow.", "r²SCAN+rVV10 can choose the wrong magnetic order, or give one to a crystal that really has none."], "caution": "Some of these results are doubtful; see the notes after them.", "structure": {"cell": {"a": 15.575, "b": 7.033, "c": 7.034}, "sites": [["Rb", "8d", 0.3603, 0, 0], ["Cu", "4a", 0, 0, 0], ["Cl", "8d", 0.1518, 0, 0], ["Cl", "8f", 0, 0.2285, 0.2285]], "relaxed_in": "r²SCAN+rVV10", "starting_structure": "a measured one from the Crystallography Open Database"}, "values": {"refractive_index_at_long_wavelengths": 1.8, "electronic_permittivity": 3.24, "refractive_index_at_589_nm": 1.92, "refractive_index_at_589_nm_by_polarisation": {"along a": 1.77, "along b": 1.99, "along c": 1.99}, "birefringence_at_long_wavelengths": 0.11, "birefringence_at_589_nm": 0.22, "abbe_number": null, "onset_of_direct_absorption_at_1_per_μm_eV": 3.05, "onset_above_band_gap_eV": 0.59, "onset_of_direct_absorption_at_10_per_μm_eV": 3.08, "direct_absorption_at_589_nm_per_μm": 0, "efficiency_of_an_ideal_solar_cell_0.5_μm_thick_by_direct_absorption_percent": 3.1}, "ground_state": {"method": "r²SCAN+rVV10", "program": "dft", "energy_above_hull_meV_per_atom": 0, "magnetic_order": "ferromagnetic", "kind_of_order_is_decided_in_this_method": false}, "notes_on_the_results": {"notes": ["Every transition is moved up by 1.91 eV, which makes the least direct gap 3.05 eV, as in HSE06. The band gap in HSE06 is 2.46 eV, and without a phonon or the flip of a spin nothing is absorbed between the two.", "The transition across r²SCAN+rVV10's least direct gap, at a point near k = (1, 0.39, 0), is weak: its Kane energy 2|p|²/m is 0.37 eV, as a mean over polarisations (0.00 along a, 0.00 along b and 1.1 along c). No transition at that point up to 3.0 eV higher has a mean Kane energy of 1 eV. But absorption is strong just above that gap, so the transition across the least direct gap doesn't describe the edge.", "Some polarisation reaches 1 per μm at 3.05 eV, and at 3.70 eV all of them do, a spread of 0.64 eV. By axis, it is first reached at 3.70 eV along a, 3.05 eV along b and 3.05 eV along c.", "Up to 10 eV, the mean ε₂, smoothed, has peaks of 5.7 at 3.2 eV, 1.0 at 5.3 eV and 1.3 at 5.9 eV.", "The mean index rises by 0.1535 from 656 to 486 nm, for an Abbe number of 6.0, which doesn't count, since with the flip of a spin the crystal could absorb some of that light across its band gap.", "Sunlight (AM1.5G) offers 6.7 mA/cm² above the band gap of 2.46 eV, of which a film 500 nm thick on a mirror, with no reflection at its front, absorbs 1.6 by direct transitions. With only the radiative loss of a perfect absorber with that gap, a film's efficiency would be 3.1%. That is as uncertain as the absorption near the edge.", "The shift exceeds the gap that it corrects, so the strength of the absorption near the edge is uncertain. Where that absorption is strong, the index is uncertain too, even at long wavelengths. In a magnet one shift for all transitions is crude, and those within an ion's own shell, which colour many such crystals, are missing.", "The remaining notes are on the crystal's structure and ground state.", "The magnetic order is undecided, since the lowest states are too close to rank with confidence."]}, "run_times": {"this_property": ["HSE06 single point with band energies (14 atoms, 3×3×3 k-mesh, bands at 9 k-points, spin-polarised): 44 s on 16 vCPUs (AMD EPYC).", "r²SCAN+rVV10 single point with independent-particle optics, 2 runs (14 atoms, 120 k-points, spin-polarised): 32 s (1 k-point for the optics, 22 empty bands) and 4.7 min (69 empty bands) on 16 vCPUs (AMD EPYC).", "Together these used 95 vCPU-minutes."]}}